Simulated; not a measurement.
{"formula": "LaIrF6", "space_group": "Fm-3m", "property": "large polarons", "method": {"name": "r²SCAN, by Fröhlich's model and Feynman's solution of it, from the band masses, the Born charges and the vibrations at Γ", "program": "dft", "known_error": "In our tests on six simple semiconductors and halides, the electrons' coupling lay within 20% of the value that follows from measurements in five (listed by Devreese, arXiv:cond-mat/0004497) and was half of it in CuCl (whose measured phonon we took from memory), and holes, edges of d or f bands and compounds of Pb, Bi or Po weren't tested."}, "notes": ["Spin–orbit coupling is left out. Where an edge is made of the levels of Ir, other than s levels, it can change that carrier's mass severalfold, and the other values change with the mass.", "Masses are in electron masses, at the polar phonons' energy from each band edge, and α is the Fröhlich coupling. The model leaves out short-range forces, which can trap a carrier whatever its α.", "The remaining notes are on the crystal's structure and ground state.", "In our tests on compounds of Rh, Ir, Pd, Pt or Au with oxygen or a halogen, the gap in r²SCAN was typically 30 to 50% narrower than HSE06's, which may itself be too wide.", "With spin–orbit coupling a gap in r²SCAN is usually too narrow, so it needn't be nearer the real one than the gap without."], "caution": "Some of these results are doubtful; see the notes after them.", "values": {"electron_frohlich_coupling": null, "electron_polaron_binding_meV": null, "electron_polaron_mass_m_e": null, "hole_frohlich_coupling": null, "hole_polaron_binding_meV": null, "hole_polaron_mass_m_e": null, "mean_longitudinal_polar_phonon_meV": null}, "structure": {"cell": {"a": 8.646}, "sites": [["La", "4a", 0, 0, 0], ["Ir", "4b", 0.5, 0.5, 0.5], ["F", "24e", 0.2685, 0, 0]], "relaxed_in": "r²SCAN", "starting_structure": "a calculated one from the Alexandria database"}, "ground_state": {"method": "r²SCAN", "program": "dft", "energy_above_hull_meV_per_atom": 105, "magnetic_order": "none"}, "notes_on_the_results": {"notes": ["A vibration at Γ is too near zero to tell whether the crystal would distort. It lies at 23i cm⁻¹, and its kinetic energy is 100% F.", "ε∞ is 2.35. What follows is for the undistorted crystal, and leaves out any vibration that stays imaginary with the long wave's own field. By the others, 1/ε∞ − 1/ε₀, as a mean over directions, is 0.220. The longitudinal polar modes that screen most lie between 24 and 75 meV. One mean stands for them only roughly. Of all this, only ε∞ counts as a value.", "Electrons, at Γ: the conductivity mass is 1.8, and α uses ⟨√m⟩² = 2.5, over 2 bands. Summed over the polar modes, α is 5.87, and with a mean phonon of 51 meV the length √(ħ/2mω) is 5.4 Å. The polaron is bound by 336 meV, and its mass is 20. With the band's anisotropy, the coupling is taken to add to the polaron's mass as α = 6.71 would in a round band. The bands' mixing, which is left out, would make the polaron heavier. By direction and band, the masses run from about 0.82 to 21 or more, so one mass stands for them only roughly. The polaron's binding and mass are unsure, since so strongly coupled a carrier may well trap itself and hop, which a large polaron's model doesn't describe. At 0.73 Å⁻¹ from this edge the band is still within 0.03 eV of it, where even the heaviest fitted mass would put it 0.10 eV away. So the band is flatter along that way than the model takes it to be, or has another valley there, and these carriers' values are rough. None of these numbers for the electrons counts as a value, since the crystal may distort.", "Holes, at X: their bands are flat in some direction, so they have no mass, and the model doesn't apply."]}, "run_times": {"this_property": ["r²SCAN DFPT Γ-point phonons, permittivity and Born charges with their ground state (8 atoms, 5×5×5 k-mesh, further k-points of its own for the field's response): 16 s on 16 vCPUs (Intel Xeon).", "r²SCAN single point with band energies, 4 runs (8 atoms, 4×4×4 k-mesh): from 6 s (bands at 1 k-point) to 29 s (bands at 56 k-points) on 4 vCPUs (Intel Xeon), summing to 64 s.", "Together these used 8.5 vCPU-minutes."]}}